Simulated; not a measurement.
{"material": "amorphous SiO₂/largely crystalline HfO₂ with an oxide layer of 75% Tc and 25% Be", "family": "dipole layers between amorphous silica and largely crystalline hafnia", "design": {"dopant": "Be", "codopant": "Tc", "share": 75}, "added_cations_1e14_per_cm2": {"Be": 1.81, "Tc": 5.44}, "method": "Learned potentials made this structure. NEP89 quenched the two films, and PET-MAD relaxed them, and then, with every mass set to 25 u, melted the middle of the stack at 5000 K, held it at 3200 K for 4.5 ps, cooled it to 1400 K in 9 ps and then to 100 K, and relaxed it. r²SCAN at 500 eV (PAW, Γ point, dipole correction) then relaxed it for up to 12 steps, towards 0.12 eV/Å. Atoms tagged 0 stayed where the potentials put them, and those tagged 2 moved as one body. The undoped stacks' and crystalline oxides' values were calculated beforehand in the DFT code, with the same PAW files. A threshold shift is the vacuum step of a blank, which is the same stack with a layer of HfO₂, less this stack's. In trials with Tc alone, no chain of bonds joined the silica to the hafnia in 8 of 11 cells. The shift of such a cell is that of two separate faces with the oxide between them, and not of a bonded gate stack.", "check_against_measurements": "This method missed its check: for six elements, differences between mean shifts were 0.32 V off, where 0.25 was allowed and predicting no change gives 0.44. That supports a large change's direction, and not its size. The other quantities are unchecked. No measured shift was compared for Be. No measured shift was compared for Tc.", "limits": "There is no silicon channel, gate metal or fixed charge, and the layer was put at the interface by hand. The potentials have no explicit long-range electrostatics. PET-MAD's energies favour large dipoles more than r²SCAN's do, so it probably exaggerates differences between layers. The slab's free faces can set its gap. The melt's height is fixed by an assumed volume for each oxide, which the added thickness mostly repeats.", "note": "This is one small glass. Its step scatters from glass to glass by 0.6 to 1.2 V, depending on the layer, so only the mean of many is a prediction. A state's shares are as the DFT code divides it among the atoms, and another division would give other shares.", "zero_of_the_shifts": "The blank only adds HfO₂ to HfO₂, which should shift nothing, yet its vacuum step lies 0.26 ± 0.05 V from that of the stack with no layer, for an unknown cause. So the zero of these shifts is unsure by about that much, and those from the blank were mostly more negative than the measured ones.", "r2SCAN": {"vacuum_step_hafnia_less_silica_eV": -0.208, "slab_gap_eV": 0.391, "highest_filled_state_shares": {"O": 0.96, "Si": 0.0, "Hf": 0.04, "Tc": 0.0, "Be": 0.0}, "lowest_empty_state_shares": {"O": 0.49, "Si": 0.01, "Hf": 0.0, "Tc": 0.49, "Be": 0.0}, "threshold_shift_V": -1.081, "largest_force_left_eV_per_angstrom": 0.88, "dopants": {"Be": {"effective_coordination_number": 3.14, "oxygen_bond_angstrom": 1.567, "share_of_its_oxygens_on_Si": 0.43, "share_of_its_oxygens_on_Hf": 0.43}, "Tc": {"effective_coordination_number": 3.98, "oxygen_bond_angstrom": 1.726, "share_of_its_oxygens_on_Si": 0.12, "share_of_its_oxygens_on_Hf": 0.48}}, "Si_O_Si_bridges": 44, "oxygens_on_one_Si": 8, "O_O_bonds": 0}, "structure_from_the_learned_potentials": {"cell_angstrom": [10.5, 10.5, 31.0], "elements": "O O O Si O Si Si Si Si O O O Si O O Si O O Si O Si O O Si O Si O Si O Si O O O O O Si O O Si O Si O O O O O O Si O O O O O O O Si O Si Si Si Si O Si O O O O O Si O O O O Hf O Hf Hf O O O O O O O O O Hf Hf O O O Hf O Hf O O O O Hf O Hf O O O Hf O Hf Hf O O O O Hf Hf Hf O Hf Hf O Hf O O O Hf Hf Hf O O O Hf O Hf O O O O O O O O Hf O O O O O O O O O O O Tc Tc O O O Tc O O O Tc O O Tc O O Be O Be O Tc O O O", "tags": "1010011110010111110000110000100011111101010100100001000111101011010101002212212212222111212111222221221121112122122111121111221212211121211112221111111111111111111111111111111", "positions_angstrom": [[2.882, 3.606, 13.57], [8.64, 5.703, 7.489], [2.461, 9.84, 9.012], [5.654, 4.928, 6.68], [6.681, 10.021, 8.789], [6.047, 0.973, 9.039], [4.228, 6.188, 10.716], [4.369, 3.985, 12.924], [1.706, 4.859, 9.189], [6.353, 4.644, 8.126], [8.553, 8.902, 7.371], [0.952, 2.383, 12.355], [1.719, 0.686, 8.47], [7.979, 0.28, 11.862], [1.34, 8.071, 10.47], [8.47, 1.042, 10.518], [4.754, 0.927, 9.998], [1.523, 3.33, 20.274], [2.967, 1.622, 5.901], [2.766, 3.223, 5.59], [8.082, 9.222, 8.868], [2.188, 3.916, 7.959], [10.157, 7.622, 12.372], [1.422, 1.063, 11.462], [8.873, 7.211, 5.342], [7.969, 4.474, 8.336], [9.904, 9.843, 5.33], [2.728, 4.519, 6.544], [9.798, 4.669, 12.17], [0.227, 0.651, 5.871], [0.451, 7.987, 6.712], [4.494, 1.259, 5.408], [1.998, 8.478, 13.213], [9.058, 10.344, 9.579], [8.519, 4.489, 9.836], [2.578, 8.292, 9.421], [1.365, 1.44, 9.864], [5.297, 3.683, 14.194], [8.563, 2.838, 5.948], [4.671, 2.862, 11.776], [8.208, 5.837, 5.919], [7.198, 1.789, 9.836], [2.876, 1.287, 7.495], [5.445, 0.37, 12.506], [8.455, 3.114, 7.562], [5.592, 3.574, 5.814], [4.961, 9.392, 18.53], [9.53, 8.482, 6.158], [0.432, 0.506, 7.487], [6.58, 5.996, 5.871], [1.726, 0.815, 5.209], [3.796, 7.735, 10.363], [4.114, 5.325, 6.805], [0.811, 6.047, 8.498], [7.326, 1.817, 5.533], [0.892, 8.557, 11.988], [2.964, 0.834, 11.91], [4.465, 1.27, 11.552], [7.01, 7.215, 10.887], [1.43, 6.865, 7.246], [6.734, 9.901, 12.35], [1.761, 5.754, 6.095], [9.699, 3.864, 10.752], [3.085, 5.305, 9.936], [8.563, 4.352, 5.263], [7.906, 7.832, 9.657], [5.712, 1.647, 7.647], [5.8, 6.276, 10.312], [5.797, 2.002, 6.076], [0.604, 10.212, 11.824], [2.737, 7.598, 7.876], [9.898, 2.016, 5.567], [8.145, 3.136, 23.978], [9.619, 10.136, 25.362], [9.472, 0.555, 17.312], [9.62, 3.136, 25.362], [1.781, 8.385, 24.259], [7.883, 8.264, 22.272], [0.415, 4.884, 25.73], [2.894, 6.635, 23.974], [8.691, 1.464, 22.123], [5.616, 6.637, 23.78], [8.474, 1.387, 25.791], [3.222, 4.886, 25.788], [8.143, 6.639, 23.978], [0.059, 5.734, 18.282], [3.279, 10.186, 17.834], [1.0, 5.276, 20.374], [0.414, 8.386, 25.733], [6.578, 4.075, 19.938], [5.614, 10.136, 23.781], [1.184, 8.536, 20.461], [4.447, 4.578, 21.782], [3.124, 3.05, 21.558], [0.368, 3.135, 23.774], [5.663, 1.385, 25.737], [2.897, 3.136, 23.974], [8.474, 8.388, 25.791], [4.368, 3.134, 25.364], [9.741, 1.939, 19.723], [7.032, 1.387, 24.266], [3.221, 1.386, 25.788], [0.884, 7.229, 15.854], [4.147, 2.995, 19.462], [7.033, 4.887, 24.264], [9.822, 4.518, 21.31], [3.76, 6.574, 21.78], [8.511, 10.033, 21.546], [0.365, 10.134, 23.775], [3.178, 8.027, 17.292], [0.366, 6.636, 23.776], [8.475, 4.888, 25.79], [2.583, 8.347, 15.096], [7.03, 8.387, 24.268], [1.784, 4.884, 24.259], [6.974, 9.404, 16.649], [5.023, 2.841, 16.013], [10.283, 2.576, 21.675], [7.138, 5.104, 22.163], [4.365, 10.135, 25.365], [5.328, 6.387, 20.583], [0.023, 3.073, 17.268], [0.592, 8.454, 18.368], [6.054, 8.159, 19.729], [1.782, 1.386, 24.258], [9.619, 6.636, 25.362], [7.736, 6.936, 19.876], [5.663, 4.885, 25.735], [2.704, 9.892, 19.966], [4.366, 6.634, 25.365], [5.618, 3.135, 23.78], [8.519, 6.442, 21.541], [7.868, 6.409, 11.928], [2.246, 8.479, 22.198], [3.221, 8.386, 25.786], [2.037, 5.0, 22.144], [0.414, 1.387, 25.73], [6.337, 1.392, 19.783], [6.487, 2.864, 17.433], [1.606, 1.618, 22.172], [3.63, 10.081, 21.773], [2.893, 10.136, 23.975], [8.143, 10.137, 23.978], [5.662, 8.386, 25.74], [7.199, 9.414, 13.883], [4.537, 4.56, 16.766], [1.621, 5.599, 12.583], [4.244, 1.423, 21.713], [9.444, 2.263, 10.87], [6.261, 1.187, 15.227], [3.674, 6.564, 15.363], [4.149, 1.354, 17.006], [6.21, 9.965, 15.288], [1.145, 4.093, 13.135], [7.298, 9.677, 20.107], [8.877, 7.49, 16.974], [5.362, 6.839, 17.934], [10.462, 1.636, 18.139], [4.657, 9.24, 15.055], [0.42, 4.221, 14.626], [1.558, 0.97, 18.268], [3.904, 6.308, 17.152], [6.356, 8.577, 11.561], [4.299, 5.458, 12.212], [5.824, 2.81, 19.091], [4.82, 8.579, 21.417], [2.453, 6.771, 20.271], [5.893, 5.042, 21.224], [2.278, 9.976, 16.044], [9.333, 6.362, 12.209], [0.684, 4.074, 10.134], [10.47, 7.188, 17.353], [10.42, 6.983, 20.859], [10.281, 9.81, 20.832], [2.658, 5.592, 18.062]]}, "structure_after_r2SCAN": {"cell_angstrom": [10.5, 10.5, 31.0], "elements": "O O O Si O Si Si Si Si O O O Si O O Si O O Si O Si O O Si O Si O Si O Si O O O O O Si O O Si O Si O O O O O O Si O O O O O O O Si O Si Si Si Si O Si O O O O O Si O O O O Hf O Hf Hf O O O O O O O O O Hf Hf O O O Hf O Hf O O O O Hf O Hf O O O Hf O Hf Hf O O O O Hf Hf Hf O Hf Hf O Hf O O O Hf Hf Hf O O O Hf O Hf O O O O O O O O Hf O O O O O O O O O O O Tc Tc O O O Tc O O O Tc O O Tc O O Be O Be O Tc O O O", "tags": "1010011110010111110000110000100011111101010100100001000111101011010101002212212212222111212111222221221121112122122111121111221212211121211112221111111111111111111111111111111", "positions_angstrom": [[2.904, 3.69, 13.526], [8.64, 5.703, 7.489], [2.495, 9.877, 9.012], [5.654, 4.928, 6.68], [6.681, 10.021, 8.789], [6.036, 0.969, 9.041], [4.179, 6.264, 10.682], [4.395, 4.075, 12.841], [1.699, 4.86, 9.179], [6.353, 4.644, 8.126], [8.553, 8.902, 7.371], [0.933, 2.432, 12.359], [1.719, 0.686, 8.47], [7.953, 0.296, 11.941], [1.175, 8.126, 10.261], [8.443, 1.026, 10.571], [4.719, 0.943, 9.969], [0.555, 4.412, 19.85], [2.967, 1.622, 5.901], [2.766, 3.223, 5.59], [8.082, 9.222, 8.868], [2.188, 3.916, 7.959], [10.044, 7.649, 12.187], [1.364, 1.109, 11.42], [8.873, 7.211, 5.342], [7.969, 4.474, 8.336], [9.904, 9.843, 5.33], [2.728, 4.519, 6.544], [9.789, 4.681, 12.153], [0.227, 0.651, 5.871], [0.451, 7.987, 6.712], [4.494, 1.259, 5.408], [1.921, 8.544, 12.893], [9.033, 10.343, 9.613], [8.511, 4.482, 9.837], [2.527, 8.323, 9.378], [1.35, 1.493, 9.826], [5.335, 3.896, 14.104], [8.563, 2.838, 5.948], [4.618, 2.914, 11.718], [8.208, 5.837, 5.919], [7.17, 1.769, 9.882], [2.876, 1.287, 7.495], [5.377, 0.446, 12.481], [8.455, 3.114, 7.562], [5.592, 3.574, 5.814], [3.971, 10.197, 17.988], [9.53, 8.482, 6.158], [0.432, 0.506, 7.487], [6.58, 5.996, 5.871], [1.726, 0.815, 5.209], [3.676, 7.794, 10.402], [4.114, 5.325, 6.805], [0.811, 6.047, 8.498], [7.326, 1.817, 5.533], [0.749, 8.609, 11.778], [2.903, 0.882, 11.873], [4.406, 1.318, 11.508], [6.975, 7.27, 10.93], [1.43, 6.865, 7.246], [6.676, 9.978, 12.465], [1.761, 5.754, 6.095], [9.688, 3.856, 10.746], [3.076, 5.335, 9.905], [8.563, 4.352, 5.263], [7.889, 7.864, 9.705], [5.712, 1.647, 7.647], [5.741, 6.416, 10.272], [5.797, 2.002, 6.076], [0.483, 10.28, 11.694], [2.737, 7.598, 7.876], [9.898, 2.016, 5.567], [7.023, 4.312, 23.463], [8.497, 11.311, 24.847], [8.256, 1.491, 16.826], [8.499, 4.311, 24.847], [0.66, 9.561, 23.744], [6.627, 9.428, 21.674], [-0.707, 6.059, 25.215], [1.773, 7.811, 23.46], [7.806, 2.603, 21.678], [4.494, 7.813, 23.266], [7.352, 2.562, 25.276], [2.1, 6.061, 25.274], [7.021, 7.814, 23.464], [-0.288, 6.608, 17.69], [2.342, 11.117, 17.385], [0.042, 6.369, 19.899], [-0.708, 9.562, 25.218], [5.489, 5.455, 19.316], [4.492, 11.311, 23.266], [0.099, 9.627, 19.891], [3.422, 5.762, 21.228], [2.148, 4.201, 21.148], [-0.754, 4.31, 23.259], [4.541, 2.561, 25.223], [1.775, 4.311, 23.459], [7.352, 9.563, 25.276], [3.246, 4.31, 24.85], [8.824, 2.944, 19.18], [5.91, 2.562, 23.751], [2.099, 2.562, 25.273], [0.101, 8.042, 15.177], [3.314, 3.737, 19.191], [5.911, 6.062, 23.75], [8.811, 5.632, 20.759], [2.711, 7.768, 21.3], [7.47, 11.215, 21.108], [-0.756, 11.31, 23.26], [2.115, 8.209, 17.009], [-0.756, 7.812, 23.261], [7.353, 6.064, 25.275], [2.159, 8.621, 14.848], [5.908, 9.562, 23.753], [0.662, 6.059, 23.744], [6.395, 9.631, 16.85], [4.594, 3.33, 15.929], [9.324, 3.708, 21.143], [6.103, 6.26, 21.627], [3.244, 11.311, 24.85], [4.317, 7.655, 20.159], [-1.201, 4.012, 16.659], [-0.361, 9.422, 17.685], [5.15, 9.43, 19.491], [0.661, 2.562, 23.744], [8.497, 7.812, 24.847], [6.745, 8.158, 19.394], [4.541, 6.06, 25.22], [1.622, 11.013, 19.422], [3.244, 7.81, 24.85], [4.496, 4.31, 23.266], [7.504, 7.592, 21.049], [7.78, 6.358, 11.931], [1.05, 9.65, 21.672], [2.099, 9.561, 25.272], [1.019, 6.165, 21.662], [-0.708, 2.562, 25.215], [5.602, 2.949, 20.336], [5.787, 3.211, 17.575], [0.58, 2.688, 21.677], [2.422, 11.272, 21.32], [1.772, 11.311, 23.46], [7.021, 11.312, 23.463], [4.54, 9.561, 25.225], [6.939, 9.675, 14.092], [3.932, 4.981, 16.562], [1.592, 5.635, 12.476], [3.173, 2.544, 21.422], [9.429, 2.257, 10.89], [5.516, 1.275, 15.371], [2.819, 6.725, 15.192], [3.196, 2.176, 16.596], [5.744, 10.09, 15.403], [1.166, 4.147, 13.102], [6.211, 11.111, 19.653], [8.196, 7.884, 16.404], [4.657, 7.406, 17.45], [9.328, 2.579, 17.538], [4.3, 9.23, 15.023], [0.486, 4.329, 14.599], [0.41, 1.872, 17.455], [3.17, 6.718, 17.037], [6.383, 8.608, 11.708], [4.26, 5.543, 12.161], [5.03, 3.839, 19.057], [3.669, 9.809, 21.006], [1.427, 7.935, 19.767], [4.853, 6.284, 20.696], [1.828, 10.388, 15.624], [9.259, 6.354, 12.153], [0.676, 4.073, 10.128], [9.823, 8.0, 16.742], [9.373, 8.049, 20.22], [9.146, 10.843, 20.254], [2.364, 5.971, 18.361]]}, "run_times": ["melt and quench of 2 cells with the learned potential PET-MAD, 64 runs (175 atoms): 2,237 to 7,540 s each on 4 vCPUs (AMD EPYC, Intel Xeon).", "r²SCAN relaxation, 126 runs (175 atoms): 213 to 1,659 s each on 16 vCPUs (AMD EPYC, Intel Xeon).", "HSE06 single point, 3 runs (175 atoms): 982 to 1,616 s each on 16 vCPUs (AMD EPYC, Intel Xeon)."]}